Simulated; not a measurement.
{"property": "capture of carriers at a defect's level", "host": "wurtzite AlN", "formula": "AlN", "space_group": "P6_3mc", "defect": "Ga on a site of Al next to Zn on a site of Al", "symbol": "Ga_Al–Zn_Al", "level": "(+1/0)", "series": ["Capture at the levels of Ga_Al–Zn_Al in wurtzite AlN", "Capture at the (+1/0) level of Ga_Al in wurtzite AlN, alone and with a neighbouring defect", "Capture at the (+1/0) level of Zn_Al in wurtzite AlN, alone and with a neighbouring defect"], "method": "Every value is calculated by DFT, and not measured, in our plane-wave PAW DFT code. Each is under its method's name: the screened hybrid HSE06; DD-r²SCAN, which is r²SCAN with a share of 1/ε∞ = 0.236 of unscreened exact exchange; the middle-range hybrid HISS; or plain r²SCAN, whose gap is too narrow. The cell has 160 sites, on r²SCAN's lattice, with one mean-value k-point and smooth cutoffs centred on 480 eV (HSE06 and HISS) and 510 eV (DD-r²SCAN and r²SCAN). Each charge's start came from a search of many sites, shapes and spins in r²SCAN and HSE06, on an earlier build. HSE06 relaxed those starts. To find two states that a downhill path joins, one charge's structure is then given the other charge and relaxed. Each method relaxed both states at those spins, and followed each along the line through the minima, with closed shells kept unpolarised. Lower electronic states were searched for at both minima's structures, and not at the other points. The points take a looser SCF tolerance than the default, which moved a test's energy by under 0.2 meV. Where the carrier leaves its orbital on the defect, the difference of the two curves is extended as a straight line. Levels have Kumagai and Oba's correction (Phys. Rev. B 89, 195205), and count from that method's own band edges. The ions beyond the cell are added, as a second vibration that a point charge displaces, to the relaxation energies, Huang–Rhys factors, light, barriers and cross-sections. Cross-sections follow Alkauskas, Yan and Van de Walle (Phys. Rev. B 90, 075202), on each method's anharmonic curves. All take HSE06's electron–phonon coupling with the bands within 26 meV of the edge, uncorrected for the cell's charge, and a point charge's Sommerfeld factor at HSE06's harmonic mean mass. That analysis is by our own code. There is no spin–orbit coupling, dispersion term, vibrational entropy or narrowing of the gap by vibrations.", "lab_check": {"result": "This kind missed most of the marks that were set before it was compared with measurements. Only its levels passed. The figures are HSE06's, mostly for Si, Ge and GaN, and no gate oxide or silicon nitride was checked.", "levels": "Passed in HSE06 and DD-r²SCAN, and missed in the other two. 55 of 57 were found, and missed by 0.13 eV on average (10% of the gap), and by up to 0.67. DD-r²SCAN's missed by 0.13, HISS's by 0.18 and r²SCAN's by 0.28. Differences within a host missed by 0.14 eV, which is 90% of their mean size, though those over 0.2 eV had the right sign in 93% of pairs. The only three in oxides (Ga₂O₃ and ZnO) were all about 0.4 eV too shallow (34 to 71% of their depth). HSE06's gaps of GaN and AlN are 8% too narrow, and the other hybrids' 5 to 16% too wide. Oxides' gaps may be further off.", "relaxation_energies": "Missed. 20 were too large by 0.17 eV on average (53% of the measured mean), as an offset and not a factor, and the other hybrids' were larger still. In GaN about 0.07 eV of that comes from how the measured ones are defined. Changes within a host were good to 28%, and those over 0.1 eV had the right sign in 96% of pairs. Ten phonon energies were 37% too low, largely as they leave out the ions beyond the cell.", "light": "Missed. All 16 energies were too low, by 0.45 eV on average (17%; DD-r²SCAN's missed by 12% and HISS's by 11%) and by up to 1.3 in ZnO, though changes over 0.2 eV within a host all had the right sign. Ten widths in GaN were within 11% on average, but their order was unreliable.", "cross_sections": "Missed badly. 30 of 44 got a value. The 16 that release under three times their relaxation energy were off by a median factor of 10, and by up to 10⁵. The other 14 were off by a median factor of about 6,000, and by up to 10¹⁰ or more, nearly all too low, as were all 7 at attractive centres.", "barriers": "Missed. The cross-sections' own had a value for only 11, which missed by 0.02 eV on average, or as much as their size. Of the 16 classical barriers on the curves, 8 were under 0.1 eV, and the rest were 0.12 to 2.3 eV. So a high barrier or a small cross-section here doesn't show that the real capture is slow."}, "known_error": "A random sample, of 69 levels of 25 defects, was repeated in HSE06 in a cell about twice as large, at one k-point. In gaps over 2 eV the levels moved by 0.3% of the gap on average, the relaxation energies by 1.5% of their mean and the barriers by 5% of theirs. In narrower gaps those were 1.3%, 7% and 27%, the last mostly in a few cases. Cross-sections typically moved under twofold, but at worst by over 10⁵ (in Ge). By the later, fuller set of those repeats, about one in nine distances between the minima, and one in seven Huang–Rhys factors, moved by 10% or more. Searching 26 crossings in all coordinates changed their barriers by about 20% of their mean, and lowered 5 by over 0.1 eV. In a small cell, VASP's HSE06 repeated 172 sums of the two relaxation energies to 0.3% of their mean in the wider gaps, and to 0.5% in the narrower. In one more it ended in another electronic state, and was 55% higher. A barrier that rests on an extended curve is rough. Searching 61 defects again, with three times the random moves, found a lower state at 7 of their 183 stable charges (4%).", "definitions": "Q is the mass-weighted distance along the straight line from the higher charge's minimum (x = 0) to the lower's (x = 1). A charge's relaxation energy is its energy at the other's structure above its own minimum. Its phonon energy is from the cell's curvature along Q about that minimum, and its Huang–Rhys factor counts the phonons in its relaxation. A barrier on the curves is the least classical energy at which the two states meet, with the carrier at its band's edge. Tunnelling or a crossing off the line can make a real activation energy far lower, and a repulsive centre's field adds to it. Marcus's is (released − λ)²/4λ, for the mean relaxation energy λ, where the two are within twofold. A capture is inverted if it releases more than the final charge's relaxation energy. Light's energies are vertical ones, between the level and that band's edge. They're given where they lie in the gap and both charges keep the carrier on the defect, and don't show that it glows. A width is at half height, for a Gaussian. It takes one vibration along the line for all those in the cell, and so is narrower than they would give wherever soft and stiff ones both take part. A cross-section is for direct capture by many phonons alone, into one final structure, and is the coefficient over √(3kT/m), with the density-of-states mass. It leaves out capture through excited or hydrogen-like states, other vibrations, Auger capture and light, so a real one can be far larger. The carrier is taken to be in its band, though many oxides trap holes by themselves. A host's atom between the sites, with an empty site beside it, has sometimes just swung aside by about 1 Å, with its bonds whole. A small v is a vacancy.", "notes_with_values_in_HSE06_unless_they_name_another_method": ["Some of these results are doubtful; see the notes after them."], "band_gap_eV": {"HSE06": 5.59, "DD-r²SCAN": 6.65, "HISS": 6.62, "r²SCAN": 4.91}, "level_above_valence_band_eV": {"HSE06": 0.15, "DD-r²SCAN": 0.59, "HISS": 0.45, "r²SCAN": -0.12}, "distance_between_the_minima_u½Å": {"HSE06": 1.3, "DD-r²SCAN": 1.53, "HISS": 1.74, "r²SCAN": 0.83}, "longest_move_of_an_atom_Å": {"HSE06": 0.11, "DD-r²SCAN": 0.13, "HISS": 0.16, "r²SCAN": 0.06}, "part_of_each_relaxation_energy_from_ions_beyond_the_cell_eV": 0.2, "states": [{"charge": 1, "net_spin_μB": 2, "structure_in_HSE06": "One Ga lies on a 4-fold site of Al, with 4 N at 1.92 to 1.98 Å. One Zn lies on a 4-fold site of Al, with 4 N at 1.92 to 2.15 Å. Those two atoms are 3.11 Å apart.", "relaxation_is_a_rough_one_from_an_extended_curve_in": "r²SCAN", "relaxation_energy_eV": {"HSE06": 0.45, "DD-r²SCAN": 0.55, "HISS": 0.65, "r²SCAN": 0.31}, "phonon_energy_meV": {"HSE06": 36, "DD-r²SCAN": 36, "HISS": 35, "r²SCAN": 37}, "Huang_Rhys_factor": {"HSE06": 8.8, "DD-r²SCAN": 12.0, "HISS": 14.0, "r²SCAN": 4.8}}, {"charge": 0, "net_spin_μB": 1, "structure_in_HSE06": "One Ga lies on a 4-fold site of Al, with 4 N at 1.94 to 1.95 Å. One Zn lies on a 4-fold site of Al, with 4 N at 1.96 to 2.21 Å. Those two atoms are 2.97 Å apart.", "relaxation_energy_eV": {"HSE06": 0.54, "DD-r²SCAN": 0.7, "HISS": 0.84, "r²SCAN": 0.35}, "phonon_energy_meV": {"HSE06": 45, "DD-r²SCAN": 46, "HISS": 46, "r²SCAN": 45}, "Huang_Rhys_factor": {"HSE06": 9.3, "DD-r²SCAN": 13.0, "HISS": 16.0, "r²SCAN": 5.2}}], "electron_capture": {"reaction": "Ga_Al–Zn_Al(+1) + e⁻ → Ga_Al–Zn_Al(0)", "centre": "attractive", "energy_released_eV": {"HSE06": 5.44, "DD-r²SCAN": 6.06, "HISS": 6.17, "r²SCAN": 5.02}, "barrier_rests_on_an_extended_curve_in": "HSE06, DD-r²SCAN, HISS and r²SCAN", "barrier_on_the_curves_eV": {"HSE06": "over 2.5", "DD-r²SCAN": "over 2.5", "HISS": "over 2.5", "r²SCAN": "over 2.5"}, "Marcus's_barrier_eV": {"HSE06": "over 2.5", "DD-r²SCAN": "over 2.5", "HISS": "over 2.5", "r²SCAN": "over 2.5"}, "emitted_light_eV": {"HSE06": 4.9, "DD-r²SCAN": 5.36, "HISS": 5.33, "r²SCAN": 4.67}, "its_width_at_0_K_eV": {"HSE06": 0.43, "DD-r²SCAN": 0.47, "HISS": 0.51, "r²SCAN": 0.4}, "absorbed_light_that_frees_the_carrier_eV": {"DD-r²SCAN": 6.61}, "doubts_on_the_cross_section": "In HSE06 the capture releases over three times its relaxation energy, where one vibration gives far too little, and other routes usually take over. An attractive centre often captures much faster through its hydrogen-like states.", "direct_multiphonon_cross_section_at_300_K_cm²": {"HSE06": "under 1e-24", "DD-r²SCAN": "under 1e-24", "HISS": "under 1e-24", "r²SCAN": "under 1e-24"}, "in_HSE06": {"coupling_eV_per_u½Å": 0.017, "coupling_taken_at": "Ga_Al–Zn_Al(0)", "Sommerfeld_factor_at_300_K": 11.0}}, "hole_capture": {"reaction": "Ga_Al–Zn_Al(0) + h⁺ → Ga_Al–Zn_Al(+1)", "centre": "neutral", "energy_released_eV": {"HSE06": 0.15, "DD-r²SCAN": 0.59, "HISS": 0.45, "r²SCAN": -0.12}, "barrier_rests_on_an_extended_curve_in": "DD-r²SCAN", "barrier_on_the_curves_eV": {"HSE06": 0.06, "DD-r²SCAN": 0.0, "HISS": 0.02}, "Marcus's_barrier_eV": {"HSE06": 0.06, "DD-r²SCAN": 0.0, "HISS": 0.03, "r²SCAN": 0.15}, "absorbed_light_that_frees_the_carrier_eV": {"HSE06": 0.69, "DD-r²SCAN": 1.29, "HISS": 1.29, "r²SCAN": 0.23}, "direct_multiphonon_cross_section_at_300_K_cm²": {"HSE06": 1.4e-17, "DD-r²SCAN": 1.2e-16, "HISS": 8.4e-17, "r²SCAN": 4.1e-20}, "its_range_among_the_hybrids_in_decades": 0.9, "in_HSE06": {"coupling_eV_per_u½Å": 0.0038, "coupling_taken_at": "Ga_Al–Zn_Al(+1)", "Sommerfeld_factor_at_300_K": 1.0, "coefficient_at_300_K_cm³_per_s": 1.3e-10, "cross_section_cm²": {"150 K": 1.8e-17, "450 K": 1.3e-17}, "its_activation_energy_near_300_K_eV": -0.01}}, "agreement_between_methods": {"the_level_lies": {"in the gap's lower half": "HSE06, DD-r²SCAN and HISS", "outside the gap": "r²SCAN"}, "the_lower_barrier_on_the_curves_is": {"the hole's": "HSE06, DD-r²SCAN, HISS and r²SCAN"}, "the_electron's_capture_is": {"inverted": "HSE06, DD-r²SCAN, HISS and r²SCAN"}, "the_hole's_capture_is": {"not inverted": "HSE06, HISS and r²SCAN", "inverted": "DD-r²SCAN"}, "range_of_λ_among_the_hybrids_as_percent_of_its_mean": 40}, "atoms_in_HSE06": {"orbital_that_takes_the_carrier": "By Löwdin's projections at x = 0.5 and one k-point, which can make like atoms differ, it has 34% on N6 (mostly p), 14% on N2 (mostly p), 11% on N1 (mostly p) and 6% on Zn1 (mostly d), and 5% on the half of the atoms that is furthest from the defect.", "bonds_and_near_distances_that_change_most_Å_from_+1_to_0": ["N6–Zn1 2.108 → 1.961", "N7–Zn1 2.147 → 2.209", "N6–Al2 1.900 → 1.849", "Al1–N6 1.899 → 1.850", "N1–Zn1 1.916 → 1.965", "N2–Zn1 1.921 → 1.964"], "columns": "atom | place at x = 0, in Å from the defect's middle | move to x = 1, in Å | moments at x = 0 and 1, in μB | Bader charges likewise", "nearest_atoms": ["Ga1 | -0.83 -0.48 -1.23 | -0.01 0.00 0.07 | 0.02 0.01 | 1.69 1.68", "Zn1 | 0.83 0.48 1.23 | -0.09 -0.06 -0.02 | 0.15 0.07 | 1.13 1.11", "N1 | 0.70 2.33 0.72 | 0.03 0.01 0.00 | 0.14 0.04 | -2.17 -2.27", "N2 | 2.36 -0.56 0.72 | 0.02 0.02 0.00 | 0.16 0.04 | -2.15 -2.27", "N3 | 0.77 0.44 -1.76 | 0.00 0.00 0.01 | 0.01 0.00 | -2.26 -2.28", "N4 | -0.82 -2.33 -1.78 | 0.00 0.00 0.00 | 0.02 0.01 | -2.26 -2.28", "N5 | -2.42 0.45 -1.77 | 0.00 0.00 0.00 | 0.02 0.01 | -2.26 -2.28", "N6 | -0.95 -0.55 0.75 | 0.03 0.01 0.04 | 0.49 0.06 | -1.73 -2.06", "N7 | 0.72 0.42 3.37 | 0.00 0.00 0.04 | 0.50 0.53 | -1.89 -1.88", "Al1 | -0.82 -2.35 1.35 | -0.02 0.04 -0.02 | 0.02 0.00 | 2.48 2.48", "Al2 | -2.43 0.47 1.36 | 0.03 -0.04 -0.02 | 0.02 0.00 | 2.48 2.48"]}, "curves_in_HSE06": {"columns": "x | Q in u½Å | the cell's energy in eV above its own minimum, of Ga_Al–Zn_Al(+1) | of Ga_Al–Zn_Al(0). Brackets mark a point that the curve leaves out, as one charge's electrons are changing their state there or before it, and a dash one that wasn't obtained.", "points": ["-3.18 | -4.12 | 2.595 | –", "-2.32 | -3.01 | 1.397 | –", "-1.52 | -1.97 | 0.598 | –", "-0.73 | -0.95 | 0.141 | (0.745)", "0.00 | 0.00 | 0.000 | 0.338", "0.25 | 0.32 | 0.016 | 0.203", "0.50 | 0.65 | 0.065 | 0.095", "0.75 | 0.97 | 0.144 | 0.024", "1.00 | 1.30 | 0.253 | 0.000", "1.60 | 2.08 | (0.548) | 0.157", "2.16 | 2.80 | – | 0.623", "2.71 | 3.51 | – | 1.425", "3.25 | 4.21 | – | 2.631"]}, "host_crystal": {"primitive_cell_Å": ["3.1071 0.0000 0.0000", "-1.5536 2.6908 0.0000", "0.0000 0.0000 4.9789"], "supercell_matrix": [[-4, 0, 0], [1, -2, 2], [2, 5, 0]], "nearest_image_Å": 12.4, "means_over_directions_in_r²SCAN": {"optical_permittivity": 4.24, "static_permittivity": 8.23, "mean_longitudinal_optical_phonon_meV": 113}, "masses_of_one_band_and_valley_in_HSE06": {"electron": {"density_of_states": 0.3, "harmonic_mean": 0.3}, "hole": {"density_of_states": 1.6, "harmonic_mean": 0.64}}}, "notes_on_the_results": {"notes_with_values_in_HSE06_unless_they_name_another_method": ["In r²SCAN the level lies outside the gap, so one of the two charges would give up its carrier to a band."]}, "run_times": ["HSE06 relaxation and search for lower electronic states in our DFT code, 3 runs (160 atoms): 21 to 24 s each on one H100.", "HSE06 in our DFT code: both charges' relaxations, the points of both curves, and the searches for lower electronic states (160 atoms): 142 s on one H100.", "HSE06 relaxation of the perfect supercell, and band edges in the primitive cell, in our DFT code (160 atoms): 16 s on one H200.", "HSE06 electron–phonon couplings with the band edges in our DFT code (160 atoms): 109 s on one H100.", "DD-r²SCAN in our DFT code: both charges' relaxations, the points of both curves, and the searches for lower electronic states (160 atoms): 237 s on one H100.", "DD-r²SCAN relaxation of the perfect supercell, and band edges in the primitive cell, in our DFT code (160 atoms): 17 s on one H200.", "HISS in our DFT code: both charges' relaxations, the points of both curves, and the searches for lower electronic states (160 atoms): 194 s on one H100.", "HISS relaxation of the perfect supercell, and band edges in the primitive cell, in our DFT code (160 atoms): 34 s on one H200.", "r²SCAN in our DFT code: both charges' relaxations, the points of both curves, and the searches for lower electronic states (160 atoms): 419 s on 32 vCPUs (Intel Xeon 6975P-C).", "r²SCAN relaxation of the perfect supercell, and band edges in the primitive cell, in our DFT code (160 atoms): 12 s on one H200."]}